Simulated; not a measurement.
{"formula": "CoPO4", "space_group": "P2_1/c", "property": "effective masses", "method": {"name": "r²SCAN+U without spin–orbit coupling or phonons, as the bare bands' conductivity masses, averaged over each edge's carriers at 300 K", "program": "The DFT code and BoltzTraP2 26.3.1"}, "notes": ["A carrier's mass is the harmonic mean over directions.", "The distance to the next band is the least at one k-point, among the states within 0.1 eV of the edge.", "The moments are held in their order, which a real crystal may have lost at 300 K. Another order, even of nearly the same energy, can halve or double a heavy mass.", "Values are capped at 50 mₑ. A heavier mass is only rough, and the interpolation's noise can make it far too light.", "These masses can depend strongly on the U, and with the same U two codes differed by a quarter in one of our tests. Real carriers in such a crystal may hop as small polarons, which are left out.", "The remaining notes are on the crystal's structure and ground state.", "In our tests on oxides, the gap in r²SCAN with a U missed measured ones by 0.5 eV on average, and was about as often too wide as too narrow.", "r²SCAN+U can choose the wrong magnetic order, or give one to a crystal that really has none."], "caution": "Some of these results are doubtful; see the notes after them.", "structure": {"cell": {"a": 5.179, "b": 8.903, "c": 8.058, "beta": 116.86}, "sites": [["Co", "4e", 0.2178, 0.2047, 0.5179], ["P", "4e", 0.1519, 0.579, 0.7899], ["O", "4e", 0.0949, 0.6386, 0.9486], ["O", "4e", 0.2042, 0.0916, 0.3133], ["O", "4e", 0.1008, 0.1103, 0.9019], ["O", "4e", 0.425, 0.6581, 0.8002]], "relaxed_in": "r²SCAN+U (U = 2.3 eV on Co)", "starting_structure": "a calculated one from the Materials Project"}, "values": {"electron_mass_mₑ": 8.3, "electron_masses_by_direction_mₑ": {"at 20° from the normal to the bc plane": 3.0, "along b": 43, "at 20° from c": "over 50"}, "electron_density_of_states_mass_mₑ": 12, "effective_density_of_conduction_states_at_300_K_per_cm3": 9.9e+20, "distance_to_the_next_conduction_band_of_its_spin_eV": 0.0, "hole_mass_mₑ": 12, "hole_masses_by_direction_mₑ": {"along b": 5.1, "at 6° from a": 22, "at 6° from the normal to the ab plane": "over 50"}, "hole_density_of_states_mass_mₑ": 14, "effective_density_of_valence_states_at_300_K_per_cm3": 1.3e+21, "distance_to_the_next_valence_band_of_its_spin_eV": 0.0}, "ground_state": {"method": "r²SCAN+U", "program": "dft", "energy_above_hull_meV_per_atom": 72, "magnetic_order": "antiferromagnetic"}, "notes_on_the_results": {"notes": ["Electrons: 2.97 mₑ at 20° from the normal to the bc plane, 42.7 along b and 460 at 20° from c, with a harmonic mean of 8.28. Their density-of-states mass, with all bands and valleys, is 11.6 mₑ. At the edge's own wavevector, the next band of its spin lies 0.05 eV higher. Among the states within 0.1 eV of the edge, that vertical distance falls to zero.", "Holes: 5.11 mₑ along b, 21.8 at 6° from a and 58 at 6° from the normal to the ab plane, with a harmonic mean of 11.6. Their density-of-states mass, with all bands and valleys, is 13.9 mₑ. At the edge's own wavevector, the next band of its spin lies 0.02 eV lower. Among the states within 0.1 eV of the edge, that vertical distance falls to zero.", "The gap of these bands, 1.60 eV, is well under HSE06's, 3.00, but HSE06 can overstate the gaps of such compounds, so either may be the nearer.", "The magnetic cell is twice as large as the crystal's primitive cell. That folds the bands, so the next band can be the same one, brought from another wavevector.", "The remaining notes are on the crystal's structure and ground state.", "The crystal's relaxation moved far from the starting structure.", "Started from a learned potential's guess instead, DFT relaxes the crystal into another form, with space group P2_1/c and 16.09 Å³ per atom, which is 4 meV per atom lower.", "Another structure of this formula, one from the Materials Project in space group Cmcm, lies 57 meV per atom below the crystal.", "Another structure of this formula, one from the Materials Project in space group Pnma, lies 50 meV per atom below the crystal."], "on_the_method": {"known_error": "We have no test on magnets or on bands as narrow as its electrons' and holes', whose masses depend strongly on the functional and the U, and whose real carriers often hop as small polarons."}}, "run_times": {"this_property": ["r²SCAN+U single point with band energies, 8 runs (48 atoms, 60 k-points, spin-polarised): from 20 s (bands at 1 k-point) to 7.2 min (bands at 160 k-points) on 16 vCPUs, summing to 31 min.", "BoltzTraP2, band interpolation and Boltzmann transport (48 atoms, 28 bands, 393 irreducible k-points): 6 s on 4 vCPUs (AMD EPYC).", "Together these used 8.2 vCPU-hours."]}}